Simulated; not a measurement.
{"formula": "PuAgGa", "space_group": "P-6m2", "property": "relaxed structure and formation energy", "method": {"name": "r²SCAN", "program": "dft", "known_error": "On compounds of Pa to Cm in our tests, with or without rVV10, it missed over 50 measured formation enthalpies by 0.07 to 0.08 eV per atom and 147 volumes by 2.2% on average."}, "notes": ["A learned potential took the relaxation's first steps, and DFT finished it. No distortion of lower symmetry was looked for, except any that an order of spins or orbitals brings, so the crystal may be unstable against one.", "The values with spin–orbit coupling rest on a further run, with no atom moved and the spins started along c. All the others leave it out. With Pa to Cm we haven't tested the coupling's effect on the formation energy against measurement, and it can differ much between functionals and between programs.", "The hull is built from a list of measured and predicted phases of these elements, in the same method. Most of those were relaxed by a learned potential and then loosely by DFT, which in a few left the potential's cell as it was.", "In our tests the cohesive energies of 22 transition metals missed by 0.4 eV per atom on average, and a compound carries its elements' errors in proportion.", "In our tests the cohesive energies of Th to Cm missed by up to 1 eV per atom.", "The density takes Pu's mass number as 244.", "The states at the Fermi level are averaged over about 0.1 eV.", "Our list of phases has no other structure of this formula, so none was compared.", "A partly filled 5f shell has several states in r²SCAN, and a calculation can end in one that is up to 0.1 eV per atom above the lowest, with another gap and another ranking of the magnetic orders. In our tests, r²SCAN's volumes for metals with moments on plutonium ran from 6% too small to 10% too large.", "The moments on plutonium are the spins alone, without the orbital moment, which opposes the spin and is usually as large or larger. The real moments on plutonium, and their order, may be quite different, and in many such metals they vanish. With five 5f electrons plutonium's real moment is about 1 μB at most, and with six it is zero, so a larger spin here doesn't mean a larger real moment.", "Plutonium has no stable isotope, so this crystal is radioactive.", "DFT can miss strong correlation in the 5f bands of plutonium, so the real states at the Fermi level may be quite different.", "r²SCAN can give a metal moments that are too large, or that the real one lacks, and can choose the wrong order."], "values": {"formation_energy_eV_per_atom": -0.36, "energy_above_hull_meV_per_atom": 0, "cohesive_energy_eV_per_atom": 3.34, "band_gap_eV": 0.0, "states_at_fermi_level_per_eV_per_atom": 0.63, "unenhanced_sommerfeld_coefficient_mJ_per_K2_per_mol_of_atoms": 1.49, "density_g_per_cm3": 11.32, "volume_Å3_per_atom": 20.61, "magnetic_order": "ferromagnetic", "kind_of_order_is_decided_in_this_method": true, "net_moment_μB_per_formula_unit": 5.49, "formation_energy_with_spin_orbit_eV_per_atom": -0.341, "band_gap_with_spin_orbit_eV": 0.0, "states_at_fermi_level_with_spin_orbit_per_eV_per_atom": 0.7, "dimensions_of_bonding": 3, "is_polar": false, "nearest_neighbours_Å": {"Ag–Ga": 2.78, "Pu–Pu": 3.07}, "neighbours": {"Pu": "2 Pu at 3.07 Å, 6 Ag at 3.18 Å and 6 Ga at 3.18 Å", "Ag": "3 Ga at 2.78 Å, 2 Ag at 3.07 Å and 6 Pu at 3.18 Å", "Ga": "3 Ag at 2.78 Å, 2 Ga at 3.07 Å and 6 Pu at 3.18 Å"}, "lowest_mixture_of_other_formulas": [{"formula": "Pu3Ag2Ga4", "space_group": "C2/m", "share_of_atoms": 0.75, "formation_energy_eV_per_atom": -0.419, "structure_is_from": "Alexandria"}, {"formula": "PuAg2", "space_group": "P6/mmm", "share_of_atoms": 0.25, "formation_energy_eV_per_atom": -0.163, "structure_is_by_analogy": true}], "energy_above_that_mixture_meV_per_atom": -5}, "structure": {"cell": {"a": 4.819, "c": 3.074}, "sites": [["Pu", "1a", 0, 0, 0], ["Ag", "1d", "1/3", "2/3", 0.5], ["Ga", "1f", "2/3", "1/3", 0.5]], "relaxed_in": "r²SCAN", "before_relaxation": {"source": "a calculated one from the Open Quantum Materials Database", "space_group": "P-6m2", "cell": {"a": 4.861, "c": 3.044}, "sites": [["Pu", "1a", 0, 0, 0], ["Ag", "1d", "1/3", "2/3", 0.5], ["Ga", "1f", "2/3", "1/3", 0.5]]}}, "notes_on_the_results": {"notes": ["The formation energy is relative to distorted δ-Pu (not its usual form, antiferromagnetic in r²SCAN, unlike the real metal), fcc Ag and α-Ga.", "The relaxed crystal is itself among the listed phases, one built by analogy with a form of CeAgGa."]}, "run_times": {"relaxation_and_ground_state": ["The learned potential PET-OMat, first guess at the structure, which DFT may not use (3 atoms): 9 s on 4 vCPUs (Intel Xeon).", "r²SCAN single point, 8 runs (spin-polarised): from 23 s (3 atoms, 200 k-points) to 2.9 min (6 atoms, 512 k-points, light settings) on 4 vCPUs (Intel Xeon), summing to 11 min.", "r²SCAN single point, 2 runs (spin-polarised): 75 s (6 atoms, 2,058 k-points) and 2.3 min (12 atoms, 256 k-points, light settings) on 16 vCPUs (Intel Xeon).", "r²SCAN single point (12 atoms, 360 k-points, spin-polarised): 7.5 min on 32 vCPUs (Intel Xeon).", "r²SCAN relaxation (3 atoms, 768 k-points, spin-polarised, 6 steps): 2.8 min on 4 vCPUs (Intel Xeon).", "r²SCAN relaxation, 3 runs (spin-polarised): from 2.1 min (3 atoms, 4,116 k-points, 8 steps) to 22 min (12 atoms, 192 k-points, 11 steps) on 16 vCPUs (Intel Xeon), summing to 27 min.", "r²SCAN single point with band energies (3 atoms, 4,116 k-points, bands at 282 k-points, spin-polarised): 3.2 min on 4 vCPUs (Intel Xeon).", "r²SCAN single point with density of states (3 atoms, 2,736 k-points, spin-polarised): 1.8 min on 4 vCPUs (Intel Xeon).", "r²SCAN+SOC single point with density of states (3 atoms, 2,736 k-points): 2.7 min on 16 vCPUs (Intel Xeon).", "Together these used 14 vCPU-hours."]}}